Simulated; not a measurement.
{"series": "Guests making the same hops into vacancies of amorphous Co₅₀Zr₅₀: hop 3, between sites of Co", "what_changes": "the guest", "about": "These values are gathered from the members' own records, and the series may have further members that aren't given here. A pair of members is compared in the methods that have both. The methods disagree on it if two put it in opposite orders, each by more than any stated margin, and it's otherwise too close to tell if one is within that margin. Signs are counted likewise. A percentage is null where the mean size is within the margin. Agreement between methods doesn't show that they're right.", "quantities": [{"quantity": "the energy of putting the guest on that site, against both elements, in eV", "methods_and_checks": ["Plane-wave PAW DFT, on paths that a learned potential proposed, in cells of 100 to 120 atoms that learned potentials quenched. The other methods are single points on them, and PBEsol's and RPBE's are scaled to their own volumes. This missed its check. In 14 cases in glasses of metals alone, changes between guests in the main method's mean activation over the host's own atom were set against those in measured activation energies of diffusion (Hahn et al., 1987; Dörner and Mehrer, 1991; Sharma et al., 1994; Faupel et al., 2003). They were off by a mean of 0.28 eV, or 99% of their measured size, and 3 of the 6 over 0.3 eV had the right sign. No barrier, binding, substitution energy or vacancy's energy was checked by itself. Sites differ, and one guest's barriers in one host scatter by a median 60% of their mean."], "members": [{"member": "Li"}, {"member": "Be"}, {"member": "B"}, {"member": "Na"}, {"member": "Mg"}, {"member": "Al"}, {"member": "Si"}, {"member": "P"}, {"member": "K"}, {"member": "Ti"}, {"member": "V"}, {"member": "Cr"}, {"member": "Mn"}, {"member": "Ni"}, {"member": "Cu"}, {"member": "Zn"}, {"member": "Ga"}, {"member": "Ge"}, {"member": "Y"}, {"member": "Zr"}, {"member": "Nb"}, {"member": "Mo"}, {"member": "Ru"}, {"member": "Rh"}, {"member": "Pd"}, {"member": "Ag"}, {"member": "In"}, {"member": "Sn"}, {"member": "Sb"}, {"member": "La"}, {"member": "Hf"}, {"member": "Ta"}, {"member": "Re"}, {"member": "Ir"}, {"member": "Pt"}, {"member": "Au"}, {"member": "Bi"}]}, {"quantity": "the guest's binding to the vacancy, positive where they attract, in eV", "methods_and_checks": ["Plane-wave PAW DFT, on paths that a learned potential proposed, in cells of 100 to 120 atoms that learned potentials quenched. The other methods are single points on them, and PBEsol's and RPBE's are scaled to their own volumes. This missed its check. In 14 cases in glasses of metals alone, changes between guests in the main method's mean activation over the host's own atom were set against those in measured activation energies of diffusion (Hahn et al., 1987; Dörner and Mehrer, 1991; Sharma et al., 1994; Faupel et al., 2003). They were off by a mean of 0.28 eV, or 99% of their measured size, and 3 of the 6 over 0.3 eV had the right sign. No barrier, binding, substitution energy or vacancy's energy was checked by itself. Sites differ, and one guest's barriers in one host scatter by a median 60% of their mean."], "members": [{"member": "Li"}, {"member": "Be"}, {"member": "B"}, {"member": "Na"}, {"member": "Mg"}, {"member": "Al"}, {"member": "Si"}, {"member": "P"}, {"member": "K"}, {"member": "Ti"}, {"member": "V"}, {"member": "Cr"}, {"member": "Mn"}, {"member": "Ni"}, {"member": "Cu"}, {"member": "Zn"}, {"member": "Ga"}, {"member": "Ge"}, {"member": "Y"}, {"member": "Zr"}, {"member": "Nb"}, {"member": "Mo"}, {"member": "Ru"}, {"member": "Rh"}, {"member": "Pd"}, {"member": "Ag"}, {"member": "In"}, {"member": "Sn"}, {"member": "Sb"}, {"member": "La"}, {"member": "Hf"}, {"member": "Ta"}, {"member": "Re"}, {"member": "Ir"}, {"member": "Pt"}, {"member": "Au"}, {"member": "Bi"}]}, {"quantity": "the hop's barrier, in eV", "methods_and_checks": ["Plane-wave PAW DFT, on paths that a learned potential proposed, in cells of 100 to 120 atoms that learned potentials quenched. The other methods are single points on them, and PBEsol's and RPBE's are scaled to their own volumes. This missed its check. In 14 cases in glasses of metals alone, changes between guests in the main method's mean activation over the host's own atom were set against those in measured activation energies of diffusion (Hahn et al., 1987; Dörner and Mehrer, 1991; Sharma et al., 1994; Faupel et al., 2003). They were off by a mean of 0.28 eV, or 99% of their measured size, and 3 of the 6 over 0.3 eV had the right sign. No barrier, binding, substitution energy or vacancy's energy was checked by itself. Sites differ, and one guest's barriers in one host scatter by a median 60% of their mean."]}, {"quantity": "the energy of forming the vacancy beside the guest and making the hop, over that for the host's own atom, in eV", "methods_and_checks": ["Plane-wave PAW DFT, on paths that a learned potential proposed, in cells of 100 to 120 atoms that learned potentials quenched. The other methods are single points on them, and PBEsol's and RPBE's are scaled to their own volumes. This missed its check. In 14 cases in glasses of metals alone, changes between guests in the main method's mean activation over the host's own atom were set against those in measured activation energies of diffusion (Hahn et al., 1987; Dörner and Mehrer, 1991; Sharma et al., 1994; Faupel et al., 2003). They were off by a mean of 0.28 eV, or 99% of their measured size, and 3 of the 6 over 0.3 eV had the right sign. No barrier, binding, substitution energy or vacancy's energy was checked by itself. Sites differ, and one guest's barriers in one host scatter by a median 60% of their mean."]}]}